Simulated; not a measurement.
{"formula": "SrNiRhAl5", "space_group": "Imm2", "property": "optical response and colour of a metal", "method": {"name": "r²SCAN", "program": "dft", "known_error": "In our tests on 21 metals, its reflectance near 633 nm missed the measured one by 4 percentage points in the median, but by 19 to 28 in copper, TiN and AuAl₂, and in an earlier test by 38 in VN."}, "notes": ["The spectrum is that of independent particles, without local fields or spin–orbit coupling. The free electrons' damping isn't calculated, but taken as 0.1 eV. The transitions between bands are smeared by 0.1 eV, and their lifetimes, which would smooth peaks and dips, are left out.", "A reflectance is a flat surface's at normal incidence, and the colour is that of its mirror reflection in daylight. They and ε are means over polarisations. The film is free-standing and has that mean ε, and the sunlight is AM1.5G. The sphere is far smaller than the wavelength, and a value for a range is a mean over photon energy. The dip is the lowest clear local minimum from 390 to 750 nm, and its place is only rough.", "The lowest plasmon is taken as the first energy at which ε₁ rises through zero with an ε₂ under 2, or under 5 if that zero is sharp. The strongest peak of energy loss can lie far higher. Over 8 eV ε₁ often grazes zero, so the plasmon can be many eV wide, and another zero could have counted. Its energy hasn't been tested against measurement."], "structure": {"cell": {"a": 4.051, "b": 7.189, "c": 9.919}, "sites": [["Sr", "2a", 0, 0, 0], ["Ni", "2b", 0, 0.5, 0.2368], ["Rh", "2b", 0, 0.5, 0.7717], ["Al", "2b", 0, 0.5, 0.0088], ["Al", "4d", 0, 0.1841, 0.6669], ["Al", "4d", 0, 0.1928, 0.3396]], "relaxed_in": "r²SCAN", "starting_structure": "a calculated one from the Open Quantum Materials Database"}, "values": {"unscreened_plasma_energy_of_free_electrons_eV": 4.67, "least_unscreened_plasma_energy_over_polarisations_eV": 3.79, "polarisation_of_plasmon_and_onset": "along a", "lowest_plasmon_eV": 14.67, "interband_onset_eV": null, "reflectance_percent": {"450 nm": 48, "550 nm": 51, "633 nm": 57, "650 nm": 59}, "permittivity_at_633_nm": {"ε1": -5.5, "ε2": 13}, "dip_in_reflectance": {"wavelength_nm": 400, "reflectance_percent": 43}, "interband_ε2": {"0.5 eV": 69, "0.75 eV": 41, "1 eV": 40, "1.25 eV": 29, "1.5 eV": 19, "2 eV": 13, "3 eV": 10, "5 eV": 6.5}, "plasmonic_quality_−ε1/ε2_at_633_nm": 0.41, "colour_CIELAB": {"L*": 77, "a*": 2, "b*": 5, "C*": 5}, "sunlight_absorbed_by_an_opaque_piece_percent": 38, "daylight_through_a_10_nm_film_percent": 33, "width_of_hyperbolic_range_eV": 0.0, "absorption_of_a_small_sphere_in_water_um2_per_um3": {"400 to 700 nm": 21, "700 to 1350 nm": 5.3}, "mean_interband_ε2_from_800_to_2500_nm": 37}, "ground_state": {"method": "r²SCAN", "program": "dft", "energy_above_hull_meV_per_atom": 26, "magnetic_order": "none"}, "notes_on_the_results": {"notes": ["The free electrons' plasma energy is 4.67 eV (5.5 along a, 3.8 along b and 4.6 along c). The plasmon is given for light polarised along a, where the crystal conducts best. That polarisation's ε₁ first rises through zero at 2.22 eV, but with an ε₂ of 12 that is too damped to count as a plasmon. The lowest zero that is sharp, or has little loss, is the plasmon at 14.67 eV.", "For light polarised along a, the ε₂ of the transitions between bands is already over 1 at 0.3 eV, the lowest energy that is looked at, so no onset is given. A clear window, in which it stays under 1 just above the plasmon, is looked for only where the plasmon lies under 5 eV.", "At 633 nm, by axis, ε is −4.5 + 11i along a, −9.3 + 14i along b and −2.8 + 15i along c. Depending on the polarisation, it reflects 54% along a, 64% along b and 53% along c, a contrast of 11 points.", "The absorption of a small sphere of it in water has no strong, clear peak between 0.5 and 5 eV, but rises to 82 μm² per μm³ by 5 eV. The sphere's plasmon needs ε₁ near −3.5 and a small ε₂.", "From 2.86 eV to 3.63 eV, ε₁ is negative for one polarisation and positive for another, and that is the widest of several such stretches. But to count as hyperbolic it has to be larger in size than ε₂ in both, and no such range is 0.05 eV wide. Within that stretch it comes nearest at 3.08 eV, where ε is −2.2 + 10i along a, 1.6 + 10i along b and −0.21 + 10i along c."]}, "run_times": {"this_property": ["r²SCAN single point with independent-particle optics (8 atoms, 432 k-points, 216-point k-mesh for the optics, 90 bands, k·p interpolation between the k-points): 60 s on 4 vCPUs (AMD EPYC)."]}}